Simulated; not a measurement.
{"formula": "Fe3Co2Pt4", "space_group": "C2/m", "property": "magnetic ground state among collinear orders", "method": {"name": "r²SCAN", "program": "dft", "known_error": "On metals of V to Ni other than oxides and halides in our tests, it told rightly whether a magnet has a net moment or is an antiferromagnet in 82 of 96, made strong magnets' net moments 14% too large on average, and gave moments to 13 of 22 that have no magnetic order. Its competing phases and elements may have used any of our builds. Put on one zero, their energies agreed within 0.13 meV per atom in nine of ten, but about one magnetic run in fifty ended in another state."}, "notes": ["The moments are spins alone, and a site's is that within a sphere whose radius is about 0.4 of its atom's shortest bond.", "A label such as Fe1 counts that element's sites, in the structure's order.", "The values with spin–orbit coupling rest on a further run, with no atom moved and the spins started along c. All the others leave it out.", "Moments that are too large can reverse the polarisation's sign, as they do in iron.", "r²SCAN puts the magnetic metals Cr, Fe and Co too low in energy beside many of their compounds, so one that has been made can seem unstable, most of all where that element is among its competing phases.", "In our tests r²SCAN made most magnetic metals' net moments too large, a few by over half. A weak moment can be several times too large, and even a large one may not be real."], "caution": "Some of these results are doubtful; see the notes after them.", "structure": {"cell": {"a": 8.411, "b": 3.841, "c": 7.931, "beta": 108.53}, "sites": [["Fe", "2a", 0, 0, 0], ["Fe", "4i", 0.3351, 0, 0.4402], ["Co", "4i", 0.3196, 0, 0.7631], ["Pt", "4i", 0.0108, 0, 0.3336], ["Pt", "4i", 0.3398, 0, 0.1076]], "relaxed_in": "r²SCAN", "starting_structure": "a calculated one from the Alexandria database"}, "values": {"magnetic_order": "ferromagnetic", "kind_of_order_is_decided_in_this_method": true, "net_moment_μB_per_formula_unit": 14.57, "magnetisation_T": 1.4, "site_moments_μB": {"Fe1": 3.35, "Fe2": 3.18, "Co": 2.06, "Pt1": 0.36, "Pt2": 0.37}, "spin_polarisation_at_fermi_level_percent": -47, "with_spin_orbit": {"sizes_of_spin_moments_μB": {"Fe": {"from": 3.18, "to": 3.35}, "Co": 2.05, "Pt": 0.36}, "net_spin_moment_μB_per_formula_unit": 14.55}, "without_it_on_the_same_k_points": {"sizes_of_spin_moments_μB": {"Fe": {"from": 3.19, "to": 3.36}, "Co": 2.06, "Pt": 0.37}, "net_spin_moment_μB_per_formula_unit": 14.62}, "list_of_orders": [{"order": "parallel spins", "energy_meV_per_magnetic_atom": 0}, {"order": "spins opposed in none of the Co–Fe2 pairs at 2.58 Å, none at 2.61 Å, all of the Fe2–Fe2 pairs at 2.63 Å and none of the Co–Fe1 pairs at 2.78 Å", "energy_meV_per_magnetic_atom": 89}, {"order": "spins opposed in none of the Co–Fe2 pairs at 2.58 Å, none at 2.61 Å, none of the Fe2–Fe2 pairs at 2.63 Å and all of the Co–Fe1 pairs at 2.78 Å", "energy_meV_per_magnetic_atom": 119}, {"order": "spins opposed in all of the Co–Fe2 pairs at 2.58 Å, none at 2.61 Å, all of the Fe2–Fe2 pairs at 2.63 Å and none of the Co–Fe1 pairs at 2.78 Å", "energy_meV_per_magnetic_atom": 188}, {"order": "Co opposed to Fe (spins opposed in all of the Co–Fe2 pairs at 2.58 Å, all at 2.61 Å, none of the Fe2–Fe2 pairs at 2.63 Å and all of the Co–Fe1 pairs at 2.78 Å)", "energy_meV_per_magnetic_atom": 207}]}, "ground_state": {"method": "r²SCAN", "program": "dft", "energy_above_hull_meV_per_atom": 40}, "notes_on_the_results": {"notes": ["By their coarse meshes of k-points, the list's energies can be several meV off.", "The polarisation is averaged over about 0.1 eV, and is negative since it favours the minority spin.", "This is the lowest state found from 29 collinear starts. The list's distances and energies, per Fe or Co atom, are from rougher runs with fewer k-points, on the structure relaxed from parallel spins. With the two compared states relaxed and with the full k-points, the best other state lies 83 meV per Fe or Co atom higher. The list leaves out further states, from +125 up."]}}